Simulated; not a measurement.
{"material": "amorphous SiO₂/largely crystalline HfO₂ with an oxide layer of 75% P and 25% Y", "family": "dipole layers between amorphous silica and largely crystalline hafnia", "design": {"dopant": "P", "codopant": "Y", "share": 25}, "added_cations_1e14_per_cm2": {"P": 5.44, "Y": 1.81}, "method": "Learned potentials made this structure. NEP89 quenched the two films, and PET-MAD relaxed them, and then, with every mass set to 25 u, melted the middle of the stack at 5000 K, held it at 3200 K for 4.5 ps, cooled it to 1400 K in 9 ps and then to 100 K, and relaxed it. r²SCAN at 500 eV (PAW, Γ point, dipole correction) then relaxed it for up to 12 steps, towards 0.12 eV/Å. Atoms tagged 0 stayed where the potentials put them, and those tagged 2 moved as one body. The undoped stacks' and crystalline oxides' values were calculated beforehand in the DFT code, with the same PAW files. A threshold shift is the vacuum step of a blank, which is the same stack with a layer of HfO₂, less this stack's. Each film's order is measured by the strongest Bragg peak of its outermost 12 cations, which is 1 in a perfect crystal. With only that many atoms, even a glass has a sizeable peak by chance. They are mostly atoms that are held during the melt, so either film can be less ordered nearer the layer. A cell counts only if a chain of bonds to oxygen joins the silica to the hafnia. By our own rule, a bond is within 1.25 times the sum of two covalent radii, or 3.1 Å for Ag, Cd, Hg, Tl, Pb, Bi and Po. This test wasn't applied to the blank's cells, or to those of the check against measurements. In trials with P alone, no chain of bonds joined the silica to the hafnia in 3 of 16 cells. The shift of such a cell is that of two separate faces with the oxide between them, and not of a bonded gate stack.", "check_against_measurements": "This method missed its check: for six elements, differences between mean shifts were 0.32 V off, where 0.25 was allowed and predicting no change gives 0.44. That supports a large change's direction, and not its size. The other quantities are unchecked. No measured shift was compared for P. Measured with Y alone, in other stacks: −0.14 V for 0.1 nm of its oxide, and −0.22 V for 0.7 nm (Zheng et al., IEEE Transactions on Electron Devices, 2022).", "limits": "There is no silicon channel, gate metal or fixed charge, and the layer was put at the interface by hand. The potentials have no explicit long-range electrostatics. PET-MAD's energies favour large dipoles more than r²SCAN's do, so it probably exaggerates differences between layers. The slab's free faces can set its gap. The melt's height is fixed by an assumed volume for each oxide, which the added thickness mostly repeats.", "zero_of_the_shifts": "The blank only adds HfO₂ to HfO₂, which should shift nothing, yet its vacuum step lies 0.26 ± 0.05 V from that of the stack with no layer, for an unknown cause. So the zero of these shifts is unsure by about that much, and those from the blank were mostly more negative than the measured ones.", "threshold_shift_of_all_cells_V": {"mean": -0.42, "standard_error": 0.111, "cells": 114, "mean_from_the_stack_with_no_layer": -0.139}, "r2SCAN": {"vacuum_step_hafnia_less_silica_eV": -3.022, "slab_gap_eV": 2.781, "highest_filled_state_shares": {"O": 0.95, "Si": 0.04, "Hf": 0.0, "P": 0.0, "Y": 0.01}, "lowest_empty_state_shares": {"O": 0.39, "Si": 0.0, "Hf": 0.61, "P": 0.0, "Y": 0.0}, "threshold_shift_V": 2.015, "largest_force_left_eV_per_angstrom": 0.08, "dopants": {"P": {"effective_coordination_number": 3.88, "oxygen_bond_angstrom": 1.534, "share_of_its_oxygens_on_Si": 0.19, "share_of_its_oxygens_on_Hf": 0.43}, "Y": {"effective_coordination_number": 4.52, "oxygen_bond_angstrom": 2.191, "share_of_its_oxygens_on_Si": 0.4, "share_of_its_oxygens_on_Hf": 0.1}}, "strongest_Bragg_peak_of_the_outermost": {"Hf": 1.0, "Si": 0.54}, "fewest_bonds_to_cut_to_part_the_films": 6, "Si_O_Si_bridges": 44, "oxygens_on_one_Si": 8, "O_O_bonds": 0}, "structure_from_the_learned_potentials": {"cell_angstrom": [10.5, 10.5, 30.0], "elements": "O Si O Si O O O O O O Si O Si O O O O Si O Si O O O Si O O Si O O O O Si Si Si O O Si O Si O O O O O O O Si Si Si O Si O Si Si O Si O O O O Si O Si Si O O O O O O Si O O Hf O O Hf Hf Hf Hf O Hf O O Hf O Hf Hf Hf Hf O Hf O O O Hf O O Hf Hf O O O O O O O O O O O Hf Hf O O O O O Hf O Hf Hf O Hf Hf O O O Hf O O O O O O O Hf O O O O O O O P O O Y Y O O O O P O O O P O O P O O P O O O O P O", "tags": "01110011101001001010010001100110000011100011000111010000011110111111101121121222211212222111122112211222212212121121222121121112222112111112121111111111111111111111111111", "positions_angstrom": [[3.092, 1.121, 7.665], [9.687, 9.179, 11.198], [5.254, 5.926, 9.976], [6.941, 8.21, 11.126], [2.183, 6.984, 5.874], [3.866, 6.94, 7.914], [1.17, 2.022, 9.801], [9.79, 8.342, 9.777], [4.064, 1.909, 10.825], [9.058, 6.115, 8.583], [3.363, 0.356, 10.98], [5.565, 9.463, 7.506], [1.804, 0.98, 8.63], [0.489, 6.234, 10.71], [3.583, 2.873, 5.851], [0.832, 9.074, 6.512], [9.181, 2.714, 10.529], [8.568, 6.41, 7.072], [8.132, 9.078, 11.804], [7.041, 9.083, 8.068], [3.903, 4.361, 8.148], [5.645, 7.836, 12.11], [1.005, 6.893, 8.185], [4.42, 4.039, 6.634], [9.868, 6.897, 6.183], [4.567, 5.792, 13.636], [5.569, 1.277, 11.039], [9.535, 0.22, 5.504], [8.294, 2.97, 8.133], [0.245, 2.131, 12.432], [2.463, 10.396, 9.679], [8.001, 0.454, 6.037], [0.483, 0.132, 6.239], [3.167, 1.306, 6.06], [6.786, 10.088, 5.299], [8.024, 4.979, 6.45], [1.982, 5.964, 11.386], [6.166, 3.471, 14.373], [6.59, 5.468, 10.769], [7.524, 7.674, 7.314], [7.779, 2.079, 5.858], [0.487, 0.898, 7.686], [6.805, 8.867, 9.638], [7.569, 6.732, 10.838], [7.997, 10.326, 7.566], [5.934, 3.531, 6.84], [3.774, 6.914, 6.27], [7.839, 2.841, 9.667], [10.432, 1.745, 10.82], [9.91, 0.24, 10.758], [7.532, 3.424, 6.782], [2.961, 7.242, 11.89], [3.947, 5.738, 9.021], [5.308, 9.598, 5.909], [4.627, 8.132, 5.558], [0.841, 7.464, 6.661], [4.285, 0.281, 5.492], [6.742, 1.671, 9.988], [4.951, 10.255, 10.967], [0.255, 8.726, 12.25], [6.907, 2.115, 13.826], [4.343, 5.45, 5.806], [10.331, 6.859, 9.363], [4.272, 7.34, 12.91], [7.132, 4.233, 9.952], [3.36, 4.571, 18.671], [1.892, 5.044, 12.681], [2.757, 5.478, 10.052], [6.174, 1.588, 12.524], [1.712, 0.873, 5.427], [5.99, 5.012, 13.802], [6.549, 4.922, 12.31], [3.79, 3.229, 22.694], [6.295, 8.632, 18.554], [2.681, 8.484, 21.084], [8.99, 8.475, 24.649], [0.992, 8.513, 19.097], [10.287, 3.224, 24.277], [2.376, 8.477, 23.176], [5.039, 3.225, 24.279], [6.51, 10.225, 22.887], [6.631, 1.368, 19.248], [7.681, 10.043, 19.124], [9.039, 6.724, 22.691], [9.145, 10.189, 20.569], [8.99, 1.477, 24.649], [10.287, 6.724, 24.277], [10.288, 10.224, 24.278], [7.624, 1.475, 23.173], [1.285, 5.181, 18.55], [1.544, 10.364, 15.526], [3.891, 3.279, 20.556], [10.391, 1.413, 20.79], [9.039, 10.223, 22.692], [3.741, 8.478, 24.652], [6.815, 4.894, 19.201], [10.416, 10.323, 18.957], [3.74, 4.981, 24.653], [2.374, 4.978, 23.177], [3.668, 6.694, 20.546], [5.167, 1.711, 20.653], [0.931, 4.975, 24.699], [3.74, 1.478, 24.652], [8.99, 4.976, 24.65], [1.262, 6.727, 22.888], [2.373, 6.956, 18.982], [9.04, 3.225, 22.691], [6.184, 8.474, 24.697], [7.872, 1.419, 20.978], [6.512, 3.224, 22.888], [10.334, 6.354, 19.297], [5.038, 10.224, 24.278], [1.216, 1.365, 19.147], [2.384, 10.087, 19.089], [6.183, 1.474, 24.7], [7.863, 8.555, 21.147], [1.261, 3.225, 22.89], [1.262, 10.227, 22.889], [7.625, 4.975, 23.174], [7.855, 3.152, 19.183], [2.374, 1.476, 23.177], [8.929, 6.924, 20.599], [10.352, 8.484, 20.717], [7.624, 8.475, 23.174], [3.848, 10.23, 20.455], [2.597, 4.925, 21.073], [8.158, 4.974, 20.924], [3.79, 10.226, 22.694], [5.038, 6.724, 24.277], [6.51, 6.724, 22.887], [3.79, 6.728, 22.693], [7.396, 6.872, 19.227], [10.32, 8.296, 17.393], [0.932, 8.475, 24.701], [8.28, 7.388, 16.342], [2.609, 1.527, 20.914], [9.289, 3.072, 20.596], [4.964, 8.127, 19.958], [1.228, 5.142, 16.682], [0.932, 1.474, 24.701], [0.431, 3.449, 19.382], [6.183, 4.974, 24.699], [5.211, 5.042, 20.433], [2.584, 0.103, 12.323], [7.049, 6.379, 16.365], [6.354, 9.61, 16.631], [3.191, 2.243, 18.466], [1.787, 9.131, 13.639], [2.019, 4.451, 14.754], [10.228, 1.43, 14.809], [7.401, 1.332, 17.234], [7.03, 0.825, 14.869], [3.886, 3.706, 16.322], [3.949, 3.423, 17.77], [10.202, 8.236, 14.874], [8.752, 9.894, 16.146], [2.048, 2.291, 14.997], [7.343, 0.181, 16.259], [5.4, 3.264, 18.398], [5.197, 10.388, 18.934], [9.486, 8.441, 16.136], [3.749, 8.26, 14.082], [6.834, 5.978, 14.886], [1.141, 1.299, 15.677], [0.811, 1.675, 17.123], [7.368, 5.138, 17.177], [5.906, 7.128, 17.034], [8.464, 2.462, 13.44], [9.988, 2.554, 13.718], [10.373, 3.885, 14.243]]}, "structure_after_r2SCAN": {"cell_angstrom": [10.5, 10.5, 30.0], "elements": "O Si O Si O O O O O O Si O Si O O O O Si O Si O O O Si O O Si O O O O Si Si Si O O Si O Si O O O O O O O Si Si Si O Si O Si Si O Si O O O O Si O Si Si O O O O O O Si O O Hf O O Hf Hf Hf Hf O Hf O O Hf O Hf Hf Hf Hf O Hf O O O Hf O O Hf Hf O O O O O O O O O O O Hf Hf O O O O O Hf O Hf Hf O Hf Hf O O O Hf O O O O O O O Hf O O O O O O O P O O Y Y O O O O P O O O P O O P O O P O O O O P O", "tags": "01110011101001001010010001100110000011100011000111010000011110111111101121121222211212222111122112211222212212121121222121121112222112111112121111111111111111111111111111", "positions_angstrom": [[3.092, 1.121, 7.665], [9.737, 9.231, 11.126], [5.237, 5.976, 9.974], [6.992, 8.257, 11.1], [2.183, 6.984, 5.874], [3.866, 6.94, 7.914], [1.173, 2.075, 9.751], [9.774, 8.419, 9.688], [3.999, 2.013, 10.661], [9.058, 6.115, 8.583], [3.331, 0.477, 10.962], [5.565, 9.463, 7.506], [1.804, 0.98, 8.63], [0.46, 6.34, 10.68], [3.583, 2.873, 5.851], [0.832, 9.074, 6.512], [9.132, 2.742, 10.5], [8.568, 6.41, 7.072], [8.207, 9.089, 11.781], [7.041, 9.083, 8.068], [3.903, 4.361, 8.148], [5.687, 7.929, 12.077], [1.005, 6.893, 8.185], [4.42, 4.039, 6.634], [9.868, 6.897, 6.183], [4.511, 5.926, 13.528], [5.506, 1.427, 10.942], [9.535, 0.22, 5.504], [8.294, 2.97, 8.133], [0.275, 2.364, 12.309], [2.441, 10.41, 9.7], [8.001, 0.454, 6.037], [0.483, 0.132, 6.239], [3.167, 1.306, 6.06], [6.786, 10.088, 5.299], [8.024, 4.979, 6.45], [1.974, 6.135, 11.282], [6.226, 3.733, 14.35], [6.601, 5.526, 10.696], [7.524, 7.674, 7.314], [7.779, 2.079, 5.858], [0.487, 0.898, 7.686], [6.796, 8.941, 9.645], [7.591, 6.779, 10.764], [7.997, 10.326, 7.566], [5.934, 3.531, 6.84], [3.774, 6.914, 6.27], [7.798, 2.857, 9.635], [10.427, 1.829, 10.754], [9.929, 0.314, 10.771], [7.532, 3.424, 6.782], [3.004, 7.391, 11.721], [3.947, 5.738, 9.021], [5.308, 9.598, 5.909], [4.627, 8.132, 5.558], [0.841, 7.464, 6.661], [4.285, 0.281, 5.492], [6.698, 1.68, 9.88], [4.92, 10.399, 11.062], [0.367, 8.761, 12.104], [6.916, 2.438, 13.629], [4.343, 5.45, 5.806], [10.308, 6.916, 9.32], [4.259, 7.482, 12.792], [7.08, 4.246, 9.917], [3.421, 4.99, 18.309], [1.892, 5.252, 12.589], [2.724, 5.507, 10.009], [6.103, 2.0, 12.352], [1.712, 0.873, 5.427], [5.964, 5.226, 13.704], [6.55, 5.037, 12.246], [3.85, 3.724, 22.326], [6.369, 9.081, 18.275], [2.69, 8.96, 20.714], [9.05, 8.971, 24.28], [1.083, 8.986, 18.793], [10.347, 3.72, 23.908], [2.436, 8.972, 22.808], [5.099, 3.72, 23.91], [6.571, 10.72, 22.518], [6.695, 1.852, 18.89], [7.756, 10.522, 18.767], [9.099, 7.219, 22.323], [9.21, 10.671, 20.204], [9.05, 1.973, 24.28], [10.347, 7.219, 23.908], [10.348, 10.719, 23.909], [7.684, 1.97, 22.805], [1.372, 5.638, 18.244], [1.538, 10.625, 15.45], [3.952, 3.746, 20.193], [10.436, 1.886, 20.449], [9.099, 10.719, 22.323], [3.801, 8.973, 24.284], [6.883, 5.366, 18.864], [10.509, 10.778, 18.625], [3.801, 5.477, 24.284], [2.435, 5.473, 22.809], [3.731, 7.174, 20.182], [5.245, 2.22, 20.314], [0.991, 5.47, 24.331], [3.801, 1.973, 24.283], [9.05, 5.472, 24.281], [1.322, 7.222, 22.52], [2.468, 7.427, 18.613], [9.101, 3.72, 22.322], [6.244, 8.969, 24.328], [7.933, 1.906, 20.622], [6.572, 3.72, 22.52], [10.447, 6.786, 19.058], [5.098, 10.719, 23.91], [1.283, 1.834, 18.828], [2.469, 10.566, 18.747], [6.243, 1.97, 24.331], [7.905, 9.044, 20.781], [1.321, 3.72, 22.521], [1.322, 10.722, 22.52], [7.685, 5.47, 22.805], [7.93, 3.623, 18.823], [2.434, 1.971, 22.809], [8.999, 7.404, 20.25], [10.401, 8.969, 20.384], [7.684, 8.971, 22.805], [3.919, 10.691, 20.095], [2.647, 5.42, 20.701], [8.208, 5.447, 20.578], [3.85, 10.721, 22.325], [5.098, 7.219, 23.909], [6.571, 7.22, 22.518], [3.85, 7.223, 22.324], [7.476, 7.344, 18.902], [10.235, 8.662, 17.212], [0.992, 8.97, 24.332], [8.207, 7.855, 16.026], [2.67, 2.013, 20.586], [9.356, 3.556, 20.231], [5.015, 8.652, 19.689], [1.276, 5.577, 16.398], [0.992, 1.969, 24.332], [0.522, 3.907, 19.07], [6.243, 5.469, 24.33], [5.252, 5.549, 20.061], [2.534, 0.337, 12.312], [7.055, 6.779, 16.106], [6.373, 9.958, 16.362], [3.303, 2.659, 18.166], [1.783, 9.311, 13.56], [2.088, 4.681, 14.562], [10.254, 1.679, 14.637], [7.376, 1.741, 16.872], [7.028, 1.066, 14.553], [3.944, 4.066, 15.991], [4.025, 3.834, 17.44], [10.23, 8.594, 14.69], [8.771, 10.29, 15.916], [2.125, 2.487, 14.712], [7.35, 0.533, 15.965], [5.478, 3.729, 18.056], [5.281, 10.862, 18.617], [9.474, 8.836, 15.915], [3.71, 8.383, 13.97], [6.785, 6.341, 14.659], [1.184, 1.578, 15.447], [0.882, 2.125, 16.854], [7.511, 5.562, 16.891], [5.902, 7.448, 16.845], [8.481, 2.753, 13.275], [10.004, 2.821, 13.561], [10.401, 4.129, 14.124]]}, "notes_on_the_results": {"note": "This is one small cell. Its step scatters from cell to cell by 0.6 to 1.2 V, depending on the layer, so only the mean of many is a prediction. A state's shares are as the DFT code divides it among the atoms, and another division would give other shares. In 26 of the 114 cells in the mean, cutting 3 bonds or fewer would part the two films. The other 88 have a mean shift of −0.44 ± 0.13 V."}, "run_times": ["melt and quench of 2 cells with the learned potential PET-MAD, 64 runs (170 atoms): 2,610 to 5,539 s each on 4 vCPUs (AMD EPYC, Intel Xeon).", "r²SCAN relaxation, 128 runs (170 atoms): 126 to 662 s each on 16 vCPUs (AMD EPYC, Intel Xeon).", "HSE06 single point, 3 runs (170 atoms): 481 to 887 s each on 16 vCPUs (AMD EPYC, Intel Xeon)."]}